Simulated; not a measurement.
{"material": "YZn on GaN(10-10)", "family": "contacts to nitride semiconductors", "design": {"semiconductor": "GaN", "face": "(10-10)", "contact": "YZn"}, "name": "YZn on GaN(10-10)", "semiconductor": "GaN", "semiconductor_face": "(10-10)", "contact": "YZn", "contact_structure": "relaxed from COD 1541248", "contact_space_group": "Pm-3m", "spin": "none, so any magnetic order is left out", "terminating_element": null, "segregated_element": null, "method": "Periodic cells of alternating semiconductor and contact, each with two interfaces and its own orientation of the contact, which takes the strain. The learned potential PET-MAD chose each cell's endings and arrangement. Our DFT code then relaxed all but the semiconductor's middle in r²SCAN (PAW, 480 eV). A barrier joins r²SCAN's Fermi level to the bulk's HSE06 band edges through the electrostatic potential in that middle, with spin–orbit coupling in the valence edge. It and the interface energy are means of the cell's two interfaces. The interface energy is against the bulk semiconductor and the strained contact, whose strain energy is the learned potential's, at the chemical potentials given, which are in the middle of any range that is left free, and against the pure element for any added atoms. That with no reservoir has each cell at the potentials that favour it least, of those that the two crystals allow. A relaxation has settled once its forces are under 0.12 eV/Å and the next step promises under 0.03 eV, or once they are under 0.35 eV/Å and two steps have gained under 0.03 eV.", "check_against_measurements": {"summary": "This method failed its comparison with measurements on such contacts. Against published electron barriers of 13 contacts on GaN and AlN, it was 1.16 eV off (root mean square), though studies of n-type and p-type layers differ by more than that among themselves. Within one study, the difference between two contacts was 1.00 eV off, which is worse than the 0.42 eV of predicting none. AlGaN₂, BN, most compounds and interface energies are unchecked. That comparison came before the search was made to favour stoichiometric faces, and a rerun of most of its cases was still worse than predicting none. The calculated gaps of GaN and AlN are 3.15 and 5.61 eV, against a measured 3.43 (Liu et al., MRS Proceedings) and 6.02 (Physical Review B 82, 075208, 2010). So these values are this method's, and aren't known to be a real contact's.", "properties": {}}, "notes": ["every interface is clean and at 0 K; the search lets the outer 3 to 4 Å of each crystal mix, which for a reactive metal can take up most or all of the contact, as that may be only 11 Å thick", "the search is short and can miss the lowest arrangement, and the barriers have no image lowering or band bending", "the k-mesh is shifted to leave out the zone's centre, so states at a band's very edge aren't sampled; a negative barrier means that the Fermi level lies in the band, and its size is rough", "VASP supplied the band edges' small steps from the k-mesh to the true extrema, and the spin–orbit shift", "in choosing the cells, any more or less N than a stoichiometric face has was priced at whichever end of the semiconductor's range of chemical potentials favours it least"], "caution": "Some of these results are doubtful; see the notes after them.", "electron_barrier_eV": 0.58, "hole_barrier_eV": 2.57, "hse06_band_gap_eV": 3.15, "interface_energy_J_per_m2": -0.99, "interface_energy_with_no_reservoir_J_per_m2": -0.17, "values_are": "means over the cells", "cells_without_a_result": 0, "barrier_standard_error_eV": 0.96, "barrier_standard_error_is": "from the difference between a cell's two interfaces", "chemical_potentials_against_the_elements_eV": {"Ga": -0.65, "N": -0.65, "Y": -0.41, "Zn": -0.41}, "cells": [{"contact_face": "(100)", "contact_strains_percent": [3.0, -5.2], "area_angstrom2": 49.7, "formula": "Ga41N45Y22Zn16", "electron_barrier_eV": 0.58, "hole_barrier_eV": 2.57, "interface_energy_J_per_m2": -0.99, "rough_electron_barriers_at_the_semiconductors_upper_and_lower_faces_from_the_field_in_its_middle_eV": [1.54, -0.37], "k_mesh": [6, 4, 1], "largest_force_eV_per_angstrom": 0.082, "relaxation_settled": true, "thickest_mixed_layer_angstrom": 2.7, "contact_atoms": 38, "contact_atoms_over_3.6_angstrom_from_the_semiconductors": 18, "structure_from_the_learned_potential": {"lattice_angstrom": [[0.0, 5.194, 0.0], [-9.565, 0.0, 0.0], [-4.298, 1.901, 36.92]], "species": ["Zn", "Zn", "Zn", "Zn", "Ga", "Ga", "Y", "Y", "Y", "N", "N", "N", "Y", "Y", "Y", "Ga", "Ga", "Ga", "N", "N", "N", "N", "N", "N", "Ga", "Ga", "Ga", "Ga", "N", "Ga", "N", "Ga", "N", "Ga", "N", "Ga", "N", "Ga", "N", "Ga", "N", "Ga", "N", "Ga", "N", "Ga", "N", "Ga", "N", "Ga", "N", "Ga", "N", "Ga", "N", "Ga", "N", "Ga", "N", "Ga", "N", "Ga", "N", "Ga", "N", "Ga", "N", "Ga", "N", "Ga", "N", "Ga", "N", "Ga", "N", "Ga", "Ga", "Ga", "N", "N", "N", "N", "N", "Ga", "N", "Ga", "Ga", "Ga", "N", "N", "Ga", "Y", "N", "N", "Ga", "N", "N", "Y", "Y", "Y", "Zn", "Zn", "Zn", "Zn", "Y", "Y", "Y", "Y", "Zn", "Zn", "Zn", "Zn", "Y", "Y", "Y", "Y", "Zn", "Zn", "Zn", "Zn", "Y", "Y", "Y", "Y"], "cartesian_positions_angstrom": [[-4.709, 4.165, -13.614], [-6.662, 1.077, -13.542], [-1.701, 1.431, -12.815], [-9.162, 2.775, -12.221], [-6.235, 2.822, -11.835], [-3.49, 2.781, -11.827], [-7.957, 5.263, -11.166], [-4.71, 5.309, -11.042], [-1.51, 4.708, -10.818], [-9.521, 0.567, -9.39], [-6.393, 0.708, -9.394], [-3.2, 0.532, -9.33], [-8.0, 2.366, -9.111], [-1.627, 2.082, -9.104], [-4.795, 2.367, -9.053], [-6.385, 5.16, -7.535], [-9.544, 5.102, -7.494], [-3.202, 5.092, -7.464], [-9.566, 3.138, -7.438], [-6.381, 3.182, -7.442], [-3.19, 3.13, -7.419], [-1.586, 0.604, -6.555], [-7.968, 0.612, -6.538], [-4.796, 0.611, -6.534], [-7.968, 2.573, -6.343], [-1.588, 2.578, -6.352], [-4.785, 2.571, -6.323], [-4.787, 0.016, -4.616], [-4.784, 3.254, -4.582], [-1.592, 0.016, -4.62], [-1.594, 3.25, -4.594], [-7.969, 0.015, -4.619], [-7.97, 3.25, -4.592], [-6.377, 2.599, -3.682], [-6.377, 0.642, -3.682], [-3.188, 2.599, -3.682], [-3.188, 0.642, -3.682], [0.0, 2.599, -3.682], [0.0, 0.642, -3.682], [-3.188, 0.002, -1.841], [-3.188, 3.239, -1.841], [0.0, 0.002, -1.841], [0.0, 3.239, -1.841], [-6.377, 0.002, -1.841], [-6.377, 3.239, -1.841], [-4.783, 2.599, -0.92], [-4.783, 0.642, -0.92], [-1.594, 2.599, -0.92], [-1.594, 0.642, -0.92], [-7.971, 2.599, -0.92], [-7.971, 0.642, -0.92], [-1.594, 0.002, 0.92], [-1.594, 3.239, 0.92], [-7.971, 0.002, 0.92], [-7.971, 3.239, 0.92], [-4.783, 0.002, 0.92], [-4.783, 3.239, 0.92], [-3.188, 2.599, 1.841], [-3.188, 0.642, 1.841], [0.0, 2.599, 1.841], [0.0, 0.642, 1.841], [-6.377, 2.599, 1.841], [-6.377, 0.642, 1.841], [0.0, 0.002, 3.682], [0.0, 3.239, 3.682], [-6.377, 0.002, 3.682], [-6.377, 3.239, 3.682], [-3.188, 0.002, 3.682], [-3.188, 3.239, 3.682], [-1.596, 2.6, 4.588], [-1.597, 0.644, 4.612], [-7.963, 2.602, 4.603], [-7.976, 0.648, 4.577], [-4.787, 2.602, 4.613], [-4.777, 0.644, 4.588], [-7.944, 5.199, 6.394], [-4.791, 5.203, 6.418], [-1.616, 5.196, 6.445], [-1.602, 3.239, 6.42], [-7.947, 3.248, 6.457], [-4.797, 3.248, 6.471], [-6.377, 0.663, 7.287], [-9.527, 0.658, 7.329], [-9.562, 2.613, 7.32], [-3.226, 0.647, 7.39], [-3.191, 2.607, 7.363], [-6.373, 2.604, 7.438], [-0.044, 5.186, 9.109], [-0.036, 3.274, 9.125], [-3.138, 3.273, 9.169], [-3.187, 5.202, 9.24], [-6.396, 0.145, 9.453], [-6.383, 2.921, 9.44], [-1.589, 0.712, 9.95], [-1.584, 2.66, 10.101], [-4.534, 0.391, 10.636], [-8.353, 0.382, 10.692], [-8.176, 2.783, 10.749], [-4.554, 2.727, 10.778], [-0.898, 0.297, 11.936], [-7.528, 0.214, 12.581], [-4.287, 0.109, 12.651], [-1.687, 2.901, 12.856], [-6.362, 3.066, 13.356], [-6.281, 0.427, 15.094], [-3.866, 2.993, 14.745], [-1.75, 0.399, 15.225], [-8.916, 2.969, 14.685], [-6.379, 3.024, 16.598], [-4.05, 0.447, 16.963], [-1.591, 3.003, 16.758], [-8.769, 0.371, 16.677], [-6.534, 0.283, 18.758], [-3.961, 3.032, 18.414], [-1.504, 0.378, 18.737], [-8.778, 2.961, 18.359], [-6.378, 2.787, 20.195], [-4.085, 0.59, 20.233], [-1.423, 2.941, 20.502], [-8.807, 0.866, 20.664], [-6.114, 0.694, 22.612], [-4.087, 3.167, 21.914], [-1.956, 0.441, 22.232], [-8.416, 3.437, 22.125]]}, "structure_relaxed_in_r2scan": {"lattice_angstrom": [[0.0, 5.194, 0.0], [-9.565, 0.0, 0.0], [-4.254, 1.976, 36.909]], "species": ["Zn", "Zn", "Zn", "Zn", "Ga", "Ga", "Y", "Y", "Y", "N", "N", "N", "Y", "Y", "Y", "Ga", "Ga", "Ga", "N", "N", "N", "N", "N", "N", "Ga", "Ga", "Ga", "Ga", "N", "Ga", "N", "Ga", "N", "Ga", "N", "Ga", "N", "Ga", "N", "Ga", "N", "Ga", "N", "Ga", "N", "Ga", "N", "Ga", "N", "Ga", "N", "Ga", "N", "Ga", "N", "Ga", "N", "Ga", "N", "Ga", "N", "Ga", "N", "Ga", "N", "Ga", "N", "Ga", "N", "Ga", "N", "Ga", "N", "Ga", "N", "Ga", "Ga", "Ga", "N", "N", "N", "N", "N", "Ga", "N", "Ga", "Ga", "Ga", "N", "N", "Ga", "Y", "N", "N", "Ga", "N", "N", "Y", "Y", "Y", "Zn", "Zn", "Zn", "Zn", "Y", "Y", "Y", "Y", "Zn", "Zn", "Zn", "Zn", "Y", "Y", "Y", "Y", "Zn", "Zn", "Zn", "Zn", "Y", "Y", "Y", "Y"], "cartesian_positions_angstrom": [[-4.797, 4.122, -13.589], [-6.797, 1.033, -13.53], [-1.868, 1.404, -12.962], [-9.353, 2.726, -12.24], [-6.309, 2.767, -11.824], [-3.561, 2.727, -11.8], [-8.166, 5.198, -11.219], [-4.942, 5.294, -10.99], [-1.732, 4.739, -10.886], [-9.541, 0.547, -9.368], [-6.385, 0.671, -9.29], [-3.215, 0.584, -9.301], [-7.902, 2.321, -9.164], [-1.536, 2.122, -9.168], [-4.706, 2.4, -9.088], [-6.374, 5.159, -7.485], [-9.542, 5.112, -7.506], [-3.189, 5.128, -7.469], [-9.551, 3.149, -7.431], [-6.368, 3.187, -7.402], [-3.175, 3.166, -7.383], [-1.576, 0.618, -6.521], [-7.972, 0.62, -6.5], [-4.78, 0.626, -6.489], [-7.968, 2.587, -6.365], [-1.579, 2.593, -6.373], [-4.78, 2.59, -6.337], [-4.784, 0.018, -4.622], [-4.783, 3.256, -4.566], [-1.59, 0.017, -4.636], [-1.591, 3.25, -4.584], [-7.972, 0.015, -4.63], [-7.971, 3.25, -4.582], [-6.377, 2.599, -3.682], [-6.377, 0.642, -3.682], [-3.188, 2.599, -3.682], [-3.188, 0.642, -3.682], [0.0, 2.599, -3.682], [0.0, 0.642, -3.682], [-3.188, 0.002, -1.841], [-3.188, 3.239, -1.841], [0.0, 0.002, -1.841], [0.0, 3.239, -1.841], [-6.377, 0.002, -1.841], [-6.377, 3.239, -1.841], [-4.783, 2.599, -0.92], [-4.783, 0.642, -0.92], [-1.594, 2.599, -0.92], [-1.594, 0.642, -0.92], [-7.971, 2.599, -0.92], [-7.971, 0.642, -0.92], [-1.594, 0.002, 0.92], [-1.594, 3.239, 0.92], [-7.971, 0.002, 0.92], [-7.971, 3.239, 0.92], [-4.783, 0.002, 0.92], [-4.783, 3.239, 0.92], [-3.188, 2.599, 1.841], [-3.188, 0.642, 1.841], [0.0, 2.599, 1.841], [0.0, 0.642, 1.841], [-6.377, 2.599, 1.841], [-6.377, 0.642, 1.841], [0.0, 0.002, 3.682], [0.0, 3.239, 3.682], [-6.377, 0.002, 3.682], [-6.377, 3.239, 3.682], [-3.188, 0.002, 3.682], [-3.188, 3.239, 3.682], [-1.596, 2.597, 4.599], [-1.595, 0.641, 4.6], [-7.962, 2.599, 4.617], [-7.973, 0.647, 4.565], [-4.787, 2.599, 4.627], [-4.776, 0.644, 4.576], [-7.939, 5.197, 6.402], [-4.777, 5.199, 6.426], [-1.604, 5.192, 6.454], [-1.594, 3.238, 6.414], [-7.942, 3.246, 6.452], [-4.786, 3.244, 6.466], [-6.366, 0.657, 7.274], [-9.522, 0.654, 7.315], [-9.558, 2.607, 7.333], [-3.208, 0.642, 7.375], [-3.18, 2.599, 7.377], [-6.365, 2.598, 7.453], [-0.024, 5.184, 9.122], [-0.033, 3.264, 9.119], [-3.124, 3.258, 9.165], [-3.161, 5.195, 9.253], [-6.368, 0.142, 9.458], [-6.372, 2.925, 9.421], [-1.562, 0.706, 9.954], [-1.576, 2.653, 10.122], [-4.514, 0.404, 10.608], [-8.32, 0.393, 10.665], [-8.163, 2.791, 10.737], [-4.531, 2.713, 10.792], [-0.866, 0.335, 11.97], [-7.486, 0.215, 12.541], [-4.111, 0.118, 12.644], [-1.774, 2.954, 12.794], [-6.45, 2.918, 13.327], [-6.321, 0.242, 15.078], [-3.892, 2.895, 14.665], [-1.86, 0.245, 15.214], [-9.018, 2.957, 14.664], [-6.44, 2.783, 16.546], [-4.111, 0.696, 16.969], [-1.664, 2.793, 16.77], [-8.837, 0.578, 16.652], [-6.602, 0.354, 18.705], [-4.04, 3.222, 18.349], [-1.539, 0.407, 18.71], [-8.82, 3.105, 18.291], [-6.441, 2.838, 20.181], [-4.116, 0.753, 20.154], [-1.526, 2.918, 20.398], [-8.848, 0.924, 20.611], [-6.179, 0.725, 22.458], [-4.111, 3.226, 21.862], [-2.034, 0.47, 22.226], [-8.554, 3.475, 22.064]]}}], "notes_on_the_results": {"notes": ["in cell 1 one or more of the contact's atoms have at least four N neighbours, as in their nitride, which the mixed layer's thickness can miss; the barrier is that of this reacted interface", "in cell 1 the two interfaces together hold much more N than the semiconductor's formula gives, as the search could add and remove atoms; a real contact with less N to draw on could have another barrier", "at electron barriers under 0.29 eV the Fermi level is inside r²SCAN's own conduction band, whose electrons may hold the barrier up", "in its cell the two crystals have mixed, so the interface isn't abrupt: the barrier there is that of the mixed layer found, and not of the contact's own crystal and face, and the interface energy includes the heat of that reaction, as far as this thin cell and short search let it go", "the search could add or remove atoms at the chemical potentials given, as if from a reservoir, and the interface energy includes what that gained; had the two crystals been their only source, with pure elements left over, the same cells would give −0.17 J/m², or less if those elements reacted in turn"]}, "run_times": ["structure search with the learned potential PET-MAD (124 atoms): 706 s on 16 vCPUs (AMD EPYC).", "r²SCAN relaxation in our DFT code (124 atoms): 330 s on 16 vCPUs (AMD EPYC).", "r²SCAN single point in our DFT code (124 atoms): 601 s on 16 vCPUs (AMD EPYC)."]}